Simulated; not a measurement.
{"formula": "PbMoO4", "space_group": "I4_1/a", "property": "the electronic and static permittivities, Born charges and optical vibrations at Γ", "method": {"name": "the dielectric response, starting from the crystal as relaxed in r²SCAN0", "program": "our DFT code", "run_in": "r²SCAN0", "by_quantity": ["birefringence: r²SCAN0, of the electrons alone, at long wavelengths; in size", "refractive index: r²SCAN0, of the electrons alone, at long wavelengths"], "in_general": "Perturbation theory gives the electronic permittivity and, except in most magnets, the Born charges. Where it can't take the ground state's functional, another stands in. Harmonic vibrations give the ions' part. Against measurements, r²SCAN's electronic permittivity was typically 5% off (HSE06's 2%), at worst 31% high or 66% low, and the top frequency 3%. Across 120 crystals, r²SCAN's static permittivity was typically 4% off below 20, and 21% above. Our DFT code gives the electrons' response and force constants. A repeat uses VASP. Our own scripts take slopes where runs give only forces or Berry phases, impose symmetry and sum rules, find the modes, and apply Gonze and Lee's formulas.", "caveats": ["Our DFT code calculated the response to a field and the vibrations at Γ by perturbation theory in r²SCAN0, for the relaxed crystal. The force constants come from a coarser k-mesh than usual, and are corrected by the change that r²SCAN shows between the two. The field's k-mesh was a little too coarse. So the response is corrected by two thirds of the change that r²SCAN shows from that mesh to a converged one, since HSE06's electronic permittivity changed by about that share in our tests."]}, "values": {"electronic_permittivity": 4.43, "static_permittivity": 32.4, "refractive_index": 2.104, "birefringence": 0.071, "lowest_optical_vibration_at_Γ_in_cm⁻¹": 57, "highest_vibration_at_Γ_without_the_longitudinal_shift_in_cm⁻¹": 937, "highest_vibration_at_Γ_with_the_longitudinal_shift_in_cm⁻¹": 939}, "structure": {"origin_choice": 2, "cell": {"a": 5.436, "c": 12.018}, "sites": [["Pb", "4a", 0, 0.25, 0.125], ["Mo", "4b", 0, 0.25, 0.625], ["O", "16f", 0.1365, 0.0177, 0.7058]], "relaxed_in": "r²SCAN0", "starting_structure": "a measured one from the Crystallography Open Database"}, "notes_on_the_results": {"notes": ["Our DFT code calculated the response to a field and the vibrations at Γ by perturbation theory in r²SCAN0, for the relaxed crystal. The force constants come from a coarser k-mesh than usual, and are corrected by the change that r²SCAN shows between the two. The field's k-mesh was a little too coarse. So the response is corrected by two thirds of the change that r²SCAN shows from that mesh to a converged one, since HSE06's electronic permittivity changed by about that share in our tests. Uncorrected, its mean is 4.34.", "Electronic permittivity ε∞, with the ions held: 4.52 in the plane of a and b and 4.23 along c, with a mean of 4.43. Well below the gap and above the vibrations, the mean gives a refractive index of 2.104, and the birefringence is 0.071, with the lower index for a field along c.", "Born charges in e, as means over directions: Pb +3.90, Mo +5.17, O −2.27 (principal values −4.30, −1.62 and −0.88).", "Static permittivity, with the ions free and the cell held: 31.4 in the plane of a and b and 34.4 along c, with a mean of 32.4. Of the 27.9 that the ions add to the mean, 15.7 comes from the vibration at 75 cm⁻¹ (kinetic energy 37% O, 34% Pb and 28% Mo) and 9.16 from that at 62 cm⁻¹ (43% Pb, 34% Mo and 22% O). The polar vibrations' mean frequency, weighted by what each adds and taken over inverse squares, is 73 cm⁻¹.", "Optical vibrations at Γ, without the longitudinal shift, run from 57 to 937 cm⁻¹, and number 33. The lowest one's kinetic energy is 94% Pb, and the highest one's 100% O. With the field that a long polar wave brings, the highest frequency in any direction is 939 cm⁻¹, and that vibration's kinetic energy is 79% O and 21% Mo."]}, "run_times": {"this_calculation": ["Our DFT code, r²SCAN0 DFPT Γ-point phonons with their ground state (12 atoms, 3×3×3 k-mesh): 4.5 min on 16 vCPUs (Intel Xeon).", "Our DFT code, r²SCAN DFPT Γ-point phonons with their ground state, 2 runs (12 atoms): 37 s (3×3×3 k-mesh) and 1.8 min (75 k-points) on 16 vCPUs (Intel Xeon).", "Our DFT code, r²SCAN0 single point (12 atoms, 16 k-points): 12 s on 16 vCPUs (Intel Xeon).", "Our DFT code, r²SCAN0 DFPT permittivity and Born charges with their ground state (12 atoms, 16 k-points): 3.3 min on 16 vCPUs (Intel Xeon).", "Our DFT code, r²SCAN DFPT permittivity and Born charges with their ground state (12 atoms, 16 k-points): 24 s on 4 vCPUs (AMD EPYC).", "Our DFT code, r²SCAN DFPT permittivity and Born charges with their ground state (12 atoms, 75 k-points, 144-point k-mesh for the field's response in a reduced basis): 89 s on 16 vCPUs (AMD EPYC).", "Together these used 3.2 vCPU-hours."]}}